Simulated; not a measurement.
{"formula": "TiNi", "space_group": "Pm-3m", "property": "relaxed structure and formation energy", "method": {"name": "r²SCAN", "program": "dft", "known_error": "On alloys and other crystals with few anions or none in our tests, it missed measured formation enthalpies by 0.05 eV per atom and volumes by 1.5% on average. Its competing phases and elements may have used one too. Put on one zero, their energies agreed within 0.13 meV per atom in nine of ten, but about one magnetic run in fifty ended in another state."}, "notes": ["A learned potential took the relaxation's first steps, and DFT finished it. No distortion of lower symmetry was looked for, except any that an order of spins or orbitals brings, so the crystal may be unstable against one.", "The hull is built from a list of measured and predicted phases of these elements, in the same method. Most of those were relaxed by a learned potential and then loosely by DFT, which in a few left the potential's cell as it was.", "In our tests the cohesive energies of 22 transition metals missed by 0.4 eV per atom on average, and a compound carries its elements' errors in proportion.", "The states at the Fermi level are averaged over about 0.1 eV.", "The formation energy is relative to ω-Ti (lower in r²SCAN than its usual form) and ferromagnetic fcc Ni."], "structure": {"cell": {"a": 2.988}, "sites": [["Ti", "1a", 0, 0, 0], ["Ni", "1b", 0.5, 0.5, 0.5]], "relaxed_in": "r²SCAN", "before_relaxation": {"source": "a calculated one from the Materials Project", "space_group": "Pm-3m", "cell": {"a": 2.988}, "sites": [["Ti", "1a", 0, 0, 0], ["Ni", "1b", 0.5, 0.5, 0.5]]}}, "values": {"formation_energy_eV_per_atom": -0.329, "energy_above_hull_meV_per_atom": 71, "cohesive_energy_eV_per_atom": 5.0, "band_gap_eV": 0.0, "states_at_fermi_level_per_eV_per_atom": 1.23, "unenhanced_sommerfeld_coefficient_mJ_per_K2_per_mol_of_atoms": 2.9, "density_g_per_cm3": 6.63, "volume_Å3_per_atom": 13.34, "magnetic_order": "none", "dimensions_of_bonding": 3, "is_polar": false, "nearest_neighbours_Å": {"Ti–Ni": 2.59}, "neighbours": {"Ti": "8 Ni at 2.59 Å and 6 Ti at 2.99 Å", "Ni": "8 Ti at 2.59 Å and 6 Ni at 2.99 Å"}, "lowest_mixture_of_other_formulas": [{"formula": "Ti7Ni6", "space_group": "R-3m", "share_of_atoms": 0.696, "formation_energy_eV_per_atom": -0.349, "structure_is_from": "OQMD"}, {"formula": "Ti7Ni10", "space_group": "Cmce", "share_of_atoms": 0.304, "formation_energy_eV_per_atom": -0.412, "structure_is_by_analogy": true}], "energy_above_that_mixture_meV_per_atom": 39}, "measured": ["Measured: band gap 0 eV (austenite, metallic, no gap).", "Measured: density 6.45 g/cm³ (high-temperature phase, Nitinol, near-equiatomic).", "Measured: density 6.45 g/cm³ (austenite).", "Measured: density 6.5 g/cm³ (β).", "Measured: formation enthalpy -15.9 kcal/mol (CsCl type, 298 K).", "Measured: formation enthalpy -67 kJ/mol (B2).", "Measured on TiNi (P21/m): volume 13.70 Å³/atom (diffraction).", "Measured on TiNi (P21/m): volume 13.73 Å³/atom (diffraction)."], "notes_on_the_results": {"notes": ["The crystal lies 71 meV per atom above another structure of this formula, one from the Materials Project in space group P2_1/m. That structure has a formation energy of −0.400 eV per atom and 13.5 Å³ per atom, and is listed with 12 atoms in its primitive cell. On its own mesh of k-points, that structure's gap is zero in r²SCAN.", "No lower state came from starting with parallel or opposed spins. The first, coarse run had moments, which died in the relaxation."]}, "run_times": {"relaxation_and_ground_state": ["r²SCAN single point, 12 runs: from 3 s (2 atoms, 2,048 k-points, light settings) to 9 s (4 atoms, 1,024 k-points, spin-polarised, light settings) on 4 vCPUs (AMD EPYC), summing to 65 s.", "r²SCAN relaxation, 3 runs (2 atoms, 4 steps): from 7 s (8,788 k-points) to 10 s (3,456 k-points, spin-polarised) on 4 vCPUs (AMD EPYC), summing to 25 s.", "r²SCAN single point with band energies (2 atoms, 1,458 k-points, bands at 288 k-points): 5 s on 4 vCPUs (AMD EPYC).", "Together these used 6.3 vCPU-minutes."]}}